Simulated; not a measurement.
{"formula": "Sr2ZnP2", "space_group": "Cmc2_1", "property": "infrared spectrum", "method": {"name": "r²SCAN+rVV10, from the harmonic vibrations at Γ and the Born charges, with the response to a field in r²SCAN", "program": "dft", "known_error": "In our tests of r²SCAN on 200 measured infrared and Raman lines of 41 crystals, half of the frequencies were within 1.6% and nine in ten within 7%, soft ones worst, but no intensity was compared with a measurement."}, "notes": ["By symmetry, the optical modes are 5A2, seen in Raman spectra alone; and 9A1 + 4B1 + 9B2, seen in both Raman and infrared spectra.", "Only a few kinds of bond are examined in naming a mode's motion, so it may also stretch others.", "The lines are at their harmonic, transverse frequencies. Stability away from Γ wasn't calculated. Intensities are areas, averaged over directions and for a mole of the formula as it's written. A relative one has the largest as 100, and is null where symmetry forbids the line. Brackets give the direction of the field that is absorbed. Only the main shares of the kinetic energy are given.", "The remaining notes are on the crystal's structure and ground state.", "The gap in r²SCAN+rVV10 is typically 20 to 30% too narrow, by our tests."], "caution": "Some of these results are doubtful; see the notes after them.", "structure": {"cell": {"a": 4.197, "b": 16.093, "c": 7.395}, "sites": [["Sr", "4a", 0, 0.0348, 0], ["Sr", "4a", 0, 0.2064, 0.3281], ["Zn", "4a", 0, 0.4054, 0.1412], ["P", "4a", 0, 0.165, 0.7215], ["P", "4a", 0, 0.4385, 0.7982]], "relaxed_in": "r²SCAN+rVV10", "starting_structure": "a calculated one from the Alexandria database"}, "values": {"infrared_active_lines": 22, "strongest_line_cm-1": 236, "its_intensity_km_per_mol": 536, "total_intensity_km_per_mol": 2346, "highest_polar_longitudinal_frequency_cm-1": 316, "lines": [{"frequency_cm-1": 68, "symmetry": "A1 (∥ c)", "relative_intensity": 6, "raman_active": true, "kinetic_energy": "Zn 82%", "motion": "stretches Zn–P"}, {"frequency_cm-1": 71, "symmetry": "B2 (∥ b)", "relative_intensity": 4, "raman_active": true, "kinetic_energy": "Zn 62%, Sr 29%"}, {"frequency_cm-1": 87, "symmetry": "A2", "relative_intensity": null, "raman_active": true, "kinetic_energy": "Sr 87%"}, {"frequency_cm-1": 93, "symmetry": "A1 (∥ c)", "relative_intensity": 0, "raman_active": true, "kinetic_energy": "Sr 65%, Zn 27%"}, {"frequency_cm-1": 95, "symmetry": "B1 (∥ a)", "relative_intensity": 0, "raman_active": true, "kinetic_energy": "Sr 94%"}, {"frequency_cm-1": 101, "symmetry": "A1 (∥ c)", "relative_intensity": 0, "raman_active": true, "kinetic_energy": "Sr 81%"}, {"frequency_cm-1": 110, "symmetry": "A2", "relative_intensity": null, "raman_active": true, "kinetic_energy": "Sr 54%, Zn 40%"}, {"frequency_cm-1": 112, "symmetry": "A1 (∥ c)", "relative_intensity": 1, "raman_active": true, "kinetic_energy": "Sr 92%"}, {"frequency_cm-1": 117, "symmetry": "B2 (∥ b)", "relative_intensity": 0, "raman_active": true, "kinetic_energy": "Sr 70%, Zn 28%"}, {"frequency_cm-1": 137, "symmetry": "A2", "relative_intensity": null, "raman_active": true, "kinetic_energy": "Sr 56%, Zn 36%"}, {"frequency_cm-1": 140, "symmetry": "B1 (∥ a)", "relative_intensity": 1, "raman_active": true, "kinetic_energy": "Zn 56%, Sr 29%"}, {"frequency_cm-1": 142, "symmetry": "B2 (∥ b)", "relative_intensity": 0, "raman_active": true, "kinetic_energy": "Sr 55%, Zn 33%"}, {"frequency_cm-1": 155, "symmetry": "B2 (∥ b)", "relative_intensity": 28, "raman_active": true, "kinetic_energy": "Sr 73%, Zn 18%"}, {"frequency_cm-1": 158, "symmetry": "A1 (∥ c)", "relative_intensity": 4, "raman_active": true, "kinetic_energy": "Sr 47%, Zn 42%"}, {"frequency_cm-1": 177, "symmetry": "B2 (∥ b)", "relative_intensity": 3, "raman_active": true, "kinetic_energy": "Sr 82%"}, {"frequency_cm-1": 199, "symmetry": "B2 (∥ b)", "relative_intensity": 79, "raman_active": true, "kinetic_energy": "P 64%, Zn 21%", "motion": "stretches Zn–P"}, {"frequency_cm-1": 210, "symmetry": "A1 (∥ c)", "relative_intensity": 31, "raman_active": true, "kinetic_energy": "P 84%, Sr 15%", "motion": "stretches Zn–P"}, {"frequency_cm-1": 221, "symmetry": "A1 (∥ c)", "relative_intensity": 91, "raman_active": true, "kinetic_energy": "P 73%, Sr 17%", "motion": "stretches Zn–P"}, {"frequency_cm-1": 230, "symmetry": "A2", "relative_intensity": null, "raman_active": true, "kinetic_energy": "P 98%"}, {"frequency_cm-1": 236, "symmetry": "B1 (∥ a)", "relative_intensity": 100, "raman_active": true, "kinetic_energy": "P 82%, Sr 16%"}, {"frequency_cm-1": 248, "symmetry": "A1 (∥ c)", "relative_intensity": 5, "raman_active": true, "kinetic_energy": "P 90%"}, {"frequency_cm-1": 253, "symmetry": "B2 (∥ b)", "relative_intensity": 6, "raman_active": true, "kinetic_energy": "P 86%"}, {"frequency_cm-1": 258, "symmetry": "B1 (∥ a)", "relative_intensity": 53, "raman_active": true, "kinetic_energy": "P 80%, Zn 17%", "motion": "stretches Zn–P"}, {"frequency_cm-1": 258, "symmetry": "A2", "relative_intensity": null, "raman_active": true, "kinetic_energy": "P 79%, Zn 19%", "motion": "stretches Zn–P"}, {"frequency_cm-1": 264, "symmetry": "B2 (∥ b)", "relative_intensity": 18, "raman_active": true, "kinetic_energy": "P 91%"}, {"frequency_cm-1": 270, "symmetry": "B2 (∥ b)", "relative_intensity": 0, "raman_active": true, "kinetic_energy": "P 98%", "motion": "stretches Zn–P"}, {"frequency_cm-1": 280, "symmetry": "A1 (∥ c)", "relative_intensity": 4, "raman_active": true, "kinetic_energy": "P 89%"}]}, "ground_state": {"method": "r²SCAN+rVV10", "program": "dft", "energy_above_hull_meV_per_atom": 0, "magnetic_order": "none"}, "notes_on_the_results": {"notes": ["The second strongest line, at 221 cm⁻¹, is 91% as strong as the strongest, so a small error could make them change places.", "The Born charges, as means over directions and each element's atoms, are 2.23 for Sr, 1.76 for Zn and −3.11 for P. A line's dipole needn't follow from the mean Born charges, since their principal values run from 1.38 to 3.43 for Sr and from 1.41 to 2.05 for Zn."]}, "run_times": {"this_property": ["r²SCAN+rVV10 finite-difference Γ-point phonons with their ground state (10 atoms, 120 k-points): 73 s on 16 vCPUs (AMD EPYC).", "r²SCAN DFPT permittivity and Born charges with their ground state (10 atoms, 120 k-points, 540-point k-mesh for the density and further k-points of its own for the field's response): 64 s on 16 vCPUs (AMD EPYC).", "Together these used 37 vCPU-minutes."]}}